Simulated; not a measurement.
{"formula": "TiTaNb", "space_group": "Fmm2", "property": "plasma frequency and Fermi velocity", "method": {"name": "r²SCAN", "program": "The DFT code and BoltzTraP2 26.3.1", "known_error": "In our tests on 28 metals, its plasma frequencies missed the measured ones by 13% in the median and were mostly too high, most of all in the magnets Fe and FeSn, at 1.7 and 2.6 times the measured."}, "notes": ["BoltzTraP2 interpolated the bands from 8068 irreducible k-points. The sums over the Fermi surface are at 300 K, without spin–orbit coupling, averaged over magnetic domains. The plasma frequency is Drude's, unscreened. All electrons are taken to have one mean free path λ, which isn't calculated. Correlations that make electrons heavier are left out.", "These are the figures of the magnetic order that is given, and can change much with that order."], "caution": "Some of these results are doubtful; see the notes after them.", "structure": {"cell": {"a": 3.319, "b": 4.557, "c": 14.109}, "sites": [["Ti", "4a", 0, 0, 0], ["Ta", "4a", 0, 0, 0.3348], ["Nb", "4a", 0, 0, 0.6676]], "relaxed_in": "r²SCAN", "starting_structure": "a calculated one, made by putting other elements into a structure from the Materials Project or the Crystallography Open Database and relaxing it with the learned potential PET-OMat"}, "values": {"plasma_frequency_eV": 5.25, "rms_fermi_velocity_1e5_m_per_s": 3.7, "resistivity_times_mean_free_path_1e-16_ohm_m2": 7.17, "lowest_plasma_frequency_eV": 4.39, "highest_plasma_frequency_eV": 6.06, "resistivity_times_mean_free_path_along_best_axis_1e-16_ohm_m2": 5.44, "resistivity_times_mean_free_path_along_worst_axis_1e-16_ohm_m2": 9.89}, "ground_state": {"method": "r²SCAN", "program": "dft", "energy_above_hull_meV_per_atom": 46, "magnetic_order": "antiferromagnetic"}, "notes_on_the_results": {"notes": ["The plasma frequency is 6.06 eV along a, 5.18 along b and 4.39 along c, with a root mean square of 5.25. On their own k-mesh, these sums have 1.37 states per eV and atom at the Fermi level.", "The resistivity times λ is 5.44 × 10⁻¹⁶ Ω m² along a, 7.49 along b and 9.89 along c, with a harmonic mean of 7.17.", "These figures aren't quite converged: between the two densest k-meshes that were used, the lowest, the middle and the highest plasma frequency differ by 0.10, 0.28 and 0.12 eV, and their root mean square by 3%.", "The remaining notes are on the crystal's structure and ground state.", "Another structure of this formula, one from Alexandria in space group P3m1, lies 9 meV per atom below the crystal.", "DFT often gives a metal weak moments that the real one lacks, so this one's may not be real.", "In its magnetic order, a distortion strains the crystal by up to 1.7%, which is averaged out in the structure that is given."]}, "run_times": {"this_property": ["r²SCAN single point with band energies, 16 runs (6 atoms, 2,304 k-points, spin-polarised): from 65 s (bands at 320 k-points) to 1.9 min (bands at 925 k-points) on 16 vCPUs (AMD EPYC), summing to 23 min.", "BoltzTraP2, band interpolation and Boltzmann transport, 3 runs (6 atoms): from 8 s (16 bands, 338 irreducible k-points) to 46 s (18 bands, 2,774 irreducible k-points) on 4 vCPUs (AMD EPYC), summing to 65 s.", "BoltzTraP2, band interpolation and Boltzmann transport (6 atoms, 18 bands, 8,068 irreducible k-points): 3.2 min on 32 vCPUs (AMD EPYC).", "Together these used 7.9 vCPU-hours."]}}